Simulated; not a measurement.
{"film": "amorphous SrTiO₃", "guest": "Sn", "method": "Plane-wave PAW DFT in our DFT code, at Γ, in fixed periodic cells with one added atom of the guest. Many starts were proposed by a learned potential, and r²SCAN found every structure here, with a cutoff of 330 eV, coarse grids and a held total spin. Energies are single points at those structures, with a free spin and the program's search for lower electronic states, in r²SCAN, r²SCAN+rVV10 and PBEsol at 570 eV, and in HSE06 and DD-PBE0 at 510 eV. (The cutoffs are smooth, and the program's warnings quote their upper ends, 10% higher.) Another method may prefer another site, spin or path than r²SCAN's. DD-PBE0 is PBE0 with 1/ε∞ of exact exchange, here 0.26. A full shell with a wide gap was tested for a magnetic state only in r²SCAN. There is no spin–orbit coupling, and no thermal or zero-point term. A cell's highest filled and lowest empty Kohn–Sham levels are given where they lie at the guest, shifted for its images, which can put them outside the gap.", "cells": "The film is modelled by 6 periodic cells, with no surface, which were chosen from 8 for a low energy and a wide gap. First the learned potential PET-MAD-S 1.6 quenched them from the melt at a median rate of about 60 K/ps, with springs to keep hot anions from pairing. r²SCAN, in an earlier build of our DFT code, then aged each by keeping whichever of over 100 local disturbances lowered it, and r²SCAN+rVV10 relaxed it to zero stress. This record uses 2 of them.", "check_against_measurements": "We found no measured energy of solution or charge level to check these against. Ten ions' bonds in silica, two silicate glasses and As₂Se₃ were a mean of 3.7% from those in X-ray absorption, and mostly too long, which missed our mark of 3%. The measured ions have compensating charges nearby, which these lack, and six are in a glass of another composition.", "known_errors": "Cells scatter by a median 0.14 eV, and in 10 trials another seed's first search moved the stablest energy by a mean of 0.15 eV (each about 6% of a typical one), and at worst by 0.65 eV. In cells four times as large, 9 energies at charge +1 moved by a mean of 0.02 eV (about 1%), 16 at +2 by 0.10 eV (2%), and 10 at higher charges by 0.25 eV (5%), and at worst by 0.53 eV. About a tenth of charged sites have a potential that is centred away from the guest, and can be further off. VASP's r²SCAN, at the same structures, differed from 21 energies of solution by a mean of 0.04 eV (1.5%). A search twice as hard found a site over 0.1 eV lower for 16 of 81 charges, and ended that much higher for 3. Real films have rarer and deeper sites, and other defects, than a few small cells do, and their density may differ.", "film_alone": {"atoms_in_a_cell": {"O": 63, "Sr": 21, "Ti": 21}, "density_g_per_cm3": 4.22, "r²SCAN_permittivity_at_Γ_as_a_median_of_three_cells": {"static": 15.32, "optical": 3.8}, "gap_at_Γ_eV": {"r²SCAN": 3.57, "r²SCAN+rVV10": 3.56, "PBEsol": 3.17, "HSE06": 4.8, "DD-PBE0": 5.67}}, "definitions": "An energy of solution is that of moving one atom from its own crystal (white (β) Sn, relaxed in each semilocal method on a dense mesh), or from the vacuum, to the lowest site found in a cell. Any electrons go to or from the middle of that method's gap. A real contact sets another Fermi level, and each eV higher adds the charge × 1 eV, so a negative energy needn't mean that the metal dissolves. A charge is the whole cell's, and needn't be the guest's oxidation state. Its images are corrected by Kumagai and Oba's scheme. Charges from 0 to +4 were tried. A learned potential relaxed over 100 starts in a cell, in its voids and its bonds, and at each charge r²SCAN relaxed the lowest few and some others. In cell 1 r²SCAN also started from low sites found there for Mo, Ag and Au. In cell 2 r²SCAN also started from low sites found there for Ni, Rh and La. The guest replaces no atom, so a slow reaction with the film could end lower. A charge has values only if r²SCAN leaves no loose electron, hole or spin in the film in at least half of the cells, though the film's own bonds may take up or give a pair of electrons. A level under 0 or over the gap lies in a band. Two of the film's atoms count as bonded up to 0.33 Å over their covalent radii's sum, unless both are Si, Ge, B or P and they share two or more N, O or C neighbours. A bond is listed as broken or made only if their distance also changes by over 0.5 Å, and a metal's contacts with metals, Si or Ge aren't listed.", "references'_moments_μB": {"the_free_atom": 2.0}, "methods_agree_on": {"the_sign_from_its_crystal": true, "the_sign_from_the_free_atom": true}, "doubts": ["Some of these results are doubtful; see the notes after them."], "notes_on_the_results": {"doubts": ["At charge 0 in cell 2, in r²SCAN, r²SCAN+rVV10, PBEsol, HSE06 and DD-PBE0, an electron lies in the film, away from the guest.", "At charge 0 in cell 2, the state in r²SCAN, r²SCAN+rVV10, PBEsol, HSE06 and DD-PBE0 has a moment of about 0 μB, but the structure was found with 2.", "At charge +3 in cell 1, in r²SCAN, r²SCAN+rVV10, PBEsol, HSE06 and DD-PBE0, an electron lies in the film, away from the guest.", "At charge +3, the cells' sites rank quite differently in PBEsol than in r²SCAN, so the mean there is probably too high, and its levels unsure.", "At charge +4, the cells' sites rank quite differently in PBEsol than in r²SCAN, so the mean there is probably too high, and its levels unsure."]}, "run_times": ["the guest's starting places, by geometry alone, 2 runs: 6 to 7 s each on 4 vCPUs (AMD EPYC 9755).", "relaxations with a learned potential, and not DFT, 20 runs (106 atoms): 4 to 17 s each on one shared H100.", "relaxations at each charge, in r²SCAN at the searches' cutoff, in our DFT code, 2 runs (106 atoms): 102 to 132 s each on one H100.", "relaxations at each charge, in r²SCAN at the searches' cutoff, in our DFT code, 8 runs (106 atoms): 243 to 1,247 s each on 4 vCPUs (AMD EPYC 9755).", "relaxations of the film with the guest taken out, in r²SCAN at the searches' cutoff, in our DFT code, 5 runs (105 atoms): 296 to 698 s each on 4 vCPUs (AMD EPYC 9755).", "single points in r²SCAN, then r²SCAN+rVV10, then PBEsol, with the search for lower states, in our DFT code, 10 runs (105 to 106 atoms): 117 to 976 s each on 8 vCPUs (AMD EPYC, AMD EPYC 9755).", "single points in HSE06, then DD-PBE0, with the search for lower states, in our DFT code, 2 runs (105 atoms): 17 to 21 s each on one H200.", "single points in r²SCAN, with the search for lower states, in our DFT code, 3 runs (105 atoms): 117 to 285 s each on 8 vCPUs (AMD EPYC 9755).", "single points in HSE06, then DD-PBE0, with the search for lower states, in our DFT code, 8 runs (106 atoms): 16 to 78 s each on one H100.", "the free atom in r²SCAN, in our DFT code (1 atoms): 185 s on 8 vCPUs (AMD EPYC).", "the free atom in r²SCAN+rVV10, in our DFT code (1 atoms): 380 s on 8 vCPUs (AMD EPYC).", "the free atom in PBEsol, in our DFT code (1 atoms): 100 s on 8 vCPUs (AMD EPYC).", "the free atom in HSE06, in our DFT code (1 atoms): 107 s on 8 vCPUs (AMD EPYC).", "the free atom in DD-PBE0, in our DFT code (1 atoms): 180 s on 8 vCPUs (Intel Xeon).", "the guest's own crystal, relaxed in r²SCAN, in our DFT code (4 atoms): 27 s on 8 vCPUs (AMD EPYC).", "the guest's own crystal, relaxed in r²SCAN+rVV10, in our DFT code (4 atoms): 42 s on 8 vCPUs (AMD EPYC).", "the guest's own crystal, relaxed in PBEsol, in our DFT code (4 atoms): 17 s on 8 vCPUs (AMD EPYC)."]}